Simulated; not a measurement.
{"formula": "In8SbAs7", "space_group": "F-43m", "property": "core-level binding energy in X-ray photoemission", "of": {"line": "Sb 3d5/2"}, "method": {"name": "HSE06 without the valence electrons' spin–orbit coupling, with a core electron taken out of one atom in a supercell of 64 atoms, and the valence electrons relaxed (ΔSCF)", "program": "The DFT code for the core holes in HSE06, with its own PAW data, and the DFT code for the rest", "known_error": "In our tests without moments, this calculation in HSE06 put 15 measured lines of elements past Ti too low by 0.4 to 2.8 eV, so only differences between one element's crystals should be set against measurements. None of those tests took the electron out of a crystal that is treated as having no gap, as is done here."}, "notes": ["The energies are the calculation's own, with no measured line to set their scale. In the supercell, the DFT code's search for a lower state of the electrons was off. Satellites, vibrations and surfaces are left out."], "caution": "The crystal's structure or ground state is in some doubt; see the notes after the results.", "values": {"binding_energy_from_the_fermi_level_eV": 524.48, "counted_from": "the Fermi level"}, "structure": {"cell": {"a": 12.278}, "sites": [["In", "16e", 0.1295, 0.1295, 0.1295], ["In", "16e", 0.6247, 0.6247, 0.6247], ["Sb", "4a", 0, 0, 0], ["As", "4b", 0.5, 0.5, 0.5], ["As", "24g", 0.5005, 0.25, 0.25]], "relaxed_in": "r²SCAN+rVV10", "starting_structure": "an ordered model of a disordered alloy, made by putting other elements into a structure from the Materials Project or the Crystallography Open Database and relaxing it with the learned potential PET-OMat"}, "ground_state": {"method": "r²SCAN+rVV10", "program": "dft", "energy_above_hull_meV_per_atom": 12, "magnetic_order": "none"}, "notes_on_the_results": {"notes": ["The same calculation in plain r²SCAN gives 527.14 eV. Part of that difference is the core's own, and alike in all of the element's crystals.", "In rigid bands the hole's electron would lie 1.18 eV above the Fermi level on average, so it was taken out of the supercell. The charged supercell's potential is aligned by the far atoms, with no other correction for its images. The crystal may not screen that charge fully, which would leave the energy a little too low. We haven't tested the supercell's size in HSE06. In HSE06 its levels on this calculation's k-points leave a gap of 0.2 eV. The Fermi level's place within it is set by the smearing, so an energy that is counted from it is uncertain by up to that much.", "With the hole, the DFT code held the valence electrons' net moment at zero.", "The remaining notes are on the crystal's structure and ground state.", "The ground state's bands, in r²SCAN+rVV10, touch or overlap only slightly, and that functional can close a real gap."]}, "run_times": {"this_property": ["HSE06 single point (16 atoms, 108 k-points): 2.3 min on 16 vCPUs (AMD EPYC).", "r²SCAN+rVV10 single point (16 atoms, 108 k-points): 22 s on 4 vCPUs (AMD EPYC).", "r²SCAN single point (16 atoms, 108 k-points): 22 s on 4 vCPUs (AMD EPYC).", "HSE06 ΔSCF core-level binding energy from a ground state and a spin-polarised core-hole run (64 atoms, 3×3×3 k-mesh): 13 min on 16 vCPUs (Intel Xeon).", "r²SCAN ΔSCF core-level binding energy from a ground state and a spin-polarised core-hole run (64 atoms, 3×3×3 k-mesh): 8.7 min on 16 vCPUs (Intel Xeon).", "Together these used 6.4 vCPU-hours."]}}